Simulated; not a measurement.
{"formula": "Ba5Ga5Bi", "space_group": "P-6m2", "property": "plasma frequency and Fermi velocity", "method": {"name": "r²SCAN", "program": "The DFT code and BoltzTraP2 26.3.1", "known_error": "In our tests on 28 metals, its plasma frequencies missed the measured ones by 13% in the median and were mostly too high, most of all in the magnets Fe and FeSn, at 1.7 and 2.6 times the measured."}, "notes": ["BoltzTraP2 interpolated the bands from 135 irreducible k-points. The sums over the Fermi surface are at 300 K, without spin–orbit coupling. The plasma frequency is Drude's, unscreened. All electrons are taken to have one mean free path λ, which isn't calculated. Correlations that make electrons heavier are left out."], "caution": "Some of these results are doubtful; see the notes after them.", "structure": {"cell": {"a": 6.024, "c": 11.002}, "sites": [["Ba", "1a", 0, 0, 0], ["Ba", "2h", "1/3", "2/3", 0.33], ["Ba", "2i", "2/3", "1/3", 0.2218], ["Ga", "2g", 0, 0, 0.3271], ["Ga", "3k", 0.8187, 0.1813, 0.5], ["Bi", "1c", "1/3", "2/3", 0]], "relaxed_in": "r²SCAN", "starting_structure": "a calculated one, made by putting other elements into a structure from the Materials Project or the Crystallography Open Database and relaxing it with the learned potential PET-OMat"}, "values": {"plasma_frequency_eV": 1.23, "rms_fermi_velocity_1e5_m_per_s": 2.86, "resistivity_times_mean_free_path_1e-16_ohm_m2": 97.5, "lowest_plasma_frequency_eV": 1.11, "highest_plasma_frequency_eV": 1.28, "resistivity_times_mean_free_path_along_best_axis_1e-16_ohm_m2": 92.9, "resistivity_times_mean_free_path_along_worst_axis_1e-16_ohm_m2": 108}, "ground_state": {"method": "r²SCAN", "program": "dft", "energy_above_hull_meV_per_atom": 16, "magnetic_order": "none"}, "notes_on_the_results": {"notes": ["The plasma frequency is 1.28 eV in the ab plane and 1.11 along c, with a root mean square of 1.23. On their own k-mesh, these sums have 0.22 states per eV and atom at the Fermi level.", "The resistivity times λ is 92.9 × 10⁻¹⁶ Ω m² in the ab plane and 108 along c, with a harmonic mean of 97.5.", "In this method it has few carriers, whose number rests on a slight overlap of the bands, so these figures are only rough."]}, "run_times": {"this_property": ["r²SCAN single point with band energies (11 atoms, 196 k-points, bands at 30 k-points): 29 s on 4 vCPUs (AMD EPYC).", "r²SCAN single point with band energies, 4 runs (11 atoms, 196 k-points): from 16 s (bands at 64 k-points) to 40 s (bands at 320 k-points) on 16 vCPUs (AMD EPYC), summing to 1.9 min.", "BoltzTraP2, band interpolation and Boltzmann transport, 3 runs (11 atoms, 5 bands): from 4 s (30 irreducible k-points) to 4 s (135 irreducible k-points) on 4 vCPUs (AMD EPYC), summing to 12 s.", "Together these used 32 vCPU-minutes."]}}